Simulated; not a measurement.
{"formula": "CuZnTe2", "space_group": "I-42d", "property": "band gap", "method": {"name": "HSE06, without phonons or spin–orbit coupling", "program": "dft", "known_error": "In our tests HSE06 closed several narrow gaps, of up to 0.3 eV, and an optical one of 0.75 eV. A zero can also be false where the real crystal has a lower symmetry."}, "notes": ["The calculation keeps the crystal's symmetry, so it could miss a gap that needs orbitals or charges to order, or atoms to pair."], "values": {"band_gap_eV": 0.0, "band_gap_with_spin_orbit_eV": null}, "structure": {"cell": {"a": 5.94, "c": 11.884}, "sites": [["Cu", "4a", 0, 0, 0], ["Zn", "4b", 0, 0, 0.5], ["Te", "8d", 0.237, 0.25, 0.125]], "relaxed_in": "r²SCAN+rVV10", "starting_structure": "a calculated one from the Alexandria database"}, "ground_state": {"method": "r²SCAN+rVV10", "program": "dft", "energy_above_hull_meV_per_atom": 51, "band_gap_eV": 0.0, "band_gap_with_spin_orbit_eV": 0.0, "magnetic_order": "none"}, "notes_on_the_results": {"notes": ["HSE06 with spin–orbit coupling wasn't run, since so plain a metal would have no gap with it either."]}, "run_times": {"this_property": ["HSE06 single point with band energies (8 atoms, 75 k-points, bands at 5 k-points): 31 s on 16 vCPUs (AMD EPYC).", "HSE06 single point (8 atoms, 75 k-points): 15 s on 16 vCPUs (AMD EPYC).", "Together these used 12 vCPU-minutes."]}}